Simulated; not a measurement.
{"formula": "Rh2MnGe", "space_group": "P4/mmm", "property": "magnetic ground state among collinear orders", "method": {"name": "r²SCAN", "program": "dft", "known_error": "On metals of V to Ni other than oxides and halides in our tests, it told rightly whether a magnet has a net moment or is an antiferromagnet in 82 of 96, made strong magnets' net moments 14% too large on average, and gave moments to 13 of 22 that have no magnetic order. Its competing phases and elements may have used any of our builds. Put on one zero, their energies agreed within 0.13 meV per atom in nine of ten, but about one magnetic run in fifty ended in another state."}, "notes": ["The moments are spins alone, and a site's is that within a sphere whose radius is about 0.4 of its atom's shortest bond.", "The polarisation is averaged over about 0.1 eV.", "Moments that are too large can reverse the polarisation's sign, as they do in iron.", "In our tests r²SCAN made most magnetic metals' net moments too large, a few by over half. A weak moment can be several times too large, and even a large one may not be real."], "caution": "Some of these results are doubtful; see the notes after them.", "structure": {"cell": {"a": 4.159, "c": 3.21}, "sites": [["Rh", "2e", 0, 0.5, 0.5], ["Mn", "1a", 0, 0, 0], ["Ge", "1c", 0.5, 0.5, 0]], "relaxed_in": "r²SCAN", "starting_structure": "a calculated one from the Open Quantum Materials Database"}, "values": {"magnetic_order": "ferromagnetic", "kind_of_order_is_decided_in_this_method": true, "net_moment_μB_per_formula_unit": 4.86, "magnetisation_T": 1.02, "site_moments_μB": {"Rh": 0.43, "Mn": 3.97, "Ge": -0.03}, "spin_polarisation_at_fermi_level_percent": 32, "list_of_orders": [{"order": "parallel spins", "energy_meV_per_magnetic_atom": 0}, {"order": "spins opposed in none of the Mn–Mn pairs at 3.21 Å and all at 4.16 Å", "energy_meV_per_magnetic_atom": 25}, {"order": "spins opposed in none of the Mn–Mn pairs at 3.21 Å and 1/4 at 4.16 Å", "energy_meV_per_magnetic_atom": 29}, {"order": "spins opposed in none of the Mn–Mn pairs at 3.21 Å and half at 4.16 Å", "energy_meV_per_magnetic_atom": 40}, {"order": "spins opposed in all of the Mn–Mn pairs at 3.21 Å and none at 4.16 Å", "energy_meV_per_magnetic_atom": 50}]}, "measured": ["Measured on Rh2MnGe (Fm-3m): net moment 1.16 μB/atom.", "Measured on Rh2MnGe (L2_1, Fm-3m): saturation moment per atom 1.07 μB.", "Measured on Rh2MnGe (L2_1 Heusler, Fm-3m): saturation moment per atom 1.16 μB.", "Measured on Rh2MnGe (Fm-3m): saturation moment per atom 1.155 μB (saturation magnetisation)."], "ground_state": {"method": "r²SCAN", "program": "dft", "energy_above_hull_meV_per_atom": 62}, "notes_on_the_results": {"notes": ["By their coarse meshes of k-points, the list's energies can be several meV off.", "The crystal lies 62 meV per atom above another structure of this formula, one from the Materials Project in space group Fm-3m.", "This is the lowest state found from 11 collinear starts. The list's distances and energies, per Mn, are from rougher runs with fewer k-points, on the structure relaxed from parallel spins. With the two compared states relaxed and with the full k-points, the best other state lies 10.0 meV per Mn higher. The list leaves out further states, from +50 up.", "The best other state, which lay at +25 meV per Mn in the rougher runs, has relaxed into a structure that differs from the ground state's by a strain of up to 2.6%. A start with parallel spins that is relaxed from there reaches no clearly lower form."]}}